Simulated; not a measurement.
{"formula": "CaLa3Rh", "space_group": "Pm-3m", "property": "electric field gradients and quadrupole couplings", "method": {"name": "r²SCAN", "program": "our DFT code", "known_error": "In our tests on 74 crystals, 83 quadrupole couplings of various elements lay typically 10% from the measured ones, and within 25% four times in five, though small ones can be far off."}, "notes": ["The gradients are for atoms at rest. Vzz is the tensor's principal value of largest size. A coupling is the size of eQVzz/h, for the isotope's tabulated quadrupole moment Q (Stone, IAEA, INDC(NDS)-0833, 2021)."], "structure": {"cell": {"a": 5.714}, "sites": [["Ca", "1a", 0, 0, 0], ["La", "3c", 0, 0.5, 0.5], ["Rh", "1b", 0.5, 0.5, 0.5]], "relaxed_in": "r²SCAN", "starting_structure": "a calculated one from the Alexandria database"}, "values": {"sites": {"Ca": {"Vzz_1e21_V_per_m2": 0.0}, "La": {"Vzz_1e21_V_per_m2": -3.56, "asymmetry": 0.0, "Vzz_axis": "along ⟨100⟩ (towards a neighbouring Rh)", "isotope": "139La", "quadrupole_coupling_size_MHz": 17.7, "highest_NQR_line_MHz": 3.8}, "Rh": {"Vzz_1e21_V_per_m2": 0.0}}}, "ground_state": {"method": "r²SCAN", "program": "our DFT code", "energy_above_hull_meV_per_atom": 78, "magnetic_order": "none"}, "repeats": [{"of": "a calculation of field gradients", "report": ["Electric field gradients at La, by VASP in r²SCAN, for the crystal at rest. Vzz is the tensor's principal value of largest size, in 10²¹ V/m², and η its asymmetry. C_Q is the size of eQVzz/h, for ¹³⁹La, which has spin 7/2 and Q = +206 mb. Every atom is held where it was in our DFT code's calculation of the field gradients.", "La: Vzz = −2.79 along ⟨100⟩ (towards a neighbouring Rh) and η = 0, so ¹³⁹La has C_Q = 13.9 MHz and its highest NQR line at 2.98 MHz.", "Among this site's atoms, Vzz lies along 3 different directions.", "Vzz at other sites: Ca 0 by symmetry, Rh 0 by symmetry.", "In our tests in r²SCAN, gradients of over 10²¹ V/m² differed between the two codes by 2.5% in the median, and by 14% or more at one site in ten.", "The number of sites follows from the structure, which the repeat holds, so it isn't checked."]}], "notes_on_the_results": {"notes": ["Among the atoms of La, Vzz lies along 3 different directions."]}, "run_times": {"this_property": ["Our DFT code, r²SCAN single point with electric field gradients, 2 runs (5 atoms): 8 s (11×11×11 k-mesh) and 25 s (2,000 k-points) on 4 vCPUs."]}}